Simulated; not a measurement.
{"formula": "Ba3InSb3", "space_group": "Pnma", "property": "electric field gradients and quadrupole couplings", "method": {"name": "r²SCAN+rVV10", "program": "dft", "known_error": "In our tests on 74 crystals, 83 quadrupole couplings of various elements lay typically 10% from the measured ones, and within 25% four times in five, though small ones can be far off."}, "notes": ["The gradients are for atoms at rest. Vzz is the tensor's principal value of largest size. A coupling is the size of eQVzz/h, for the isotope's tabulated quadrupole moment Q (Stone, IAEA, INDC(NDS)-0833, 2021). A site's number counts its element's sites in the structure's order.", "Spin–orbit coupling is left out, which can move the gradients at and beside In and Sb. In our tests it moved some heavy elements' by next to nothing, and Bi's in Bi₂Se₃ by over half.", "The remaining notes are on the crystal's structure and ground state.", "The ground state's band edges weren't searched for again with spin–orbit coupling, so its gap with that may be too wide. The ground state's two gaps alone don't show whether spin–orbit coupling has inverted the bands.", "With spin–orbit coupling a gap in r²SCAN+rVV10 is usually too narrow, unless the bands are inverted, so it needn't be nearer the real one than the gap without."], "caution": "Some of these results are doubtful; see the notes after them.", "structure": {"cell": {"a": 14.439, "b": 4.921, "c": 15.364}, "sites": [["Ba", "4c", 0.069, 0.25, 0.1106], ["Ba", "4c", 0.2741, 0.25, 0.2863], ["Ba", "4c", 0.3578, 0.25, 0.9941], ["In", "4c", 0.0638, 0.25, 0.7021], ["Sb", "4c", 0.0376, 0.25, 0.3488], ["Sb", "4c", 0.102, 0.25, 0.8873], ["Sb", "4c", 0.2449, 0.25, 0.6197]], "relaxed_in": "r²SCAN+rVV10", "starting_structure": "a guess, made by putting other elements into another crystal's structure, and relaxing or resizing it with learned potentials"}, "values": {"sites": {"Ba1": {"Vzz_1e21_V_per_m2": 4.4, "asymmetry": 0.43, "isotope": "137Ba", "quadrupole_coupling_size_MHz": 25.1, "highest_NQR_line_MHz": 12.9}, "Ba2": {"Vzz_1e21_V_per_m2": 8.83, "asymmetry": 0.22, "isotope": "137Ba", "quadrupole_coupling_size_MHz": 50.4, "highest_NQR_line_MHz": 25.4}, "Ba3": {"Vzz_1e21_V_per_m2": 5.34, "asymmetry": 0.26, "isotope": "137Ba", "quadrupole_coupling_size_MHz": 30.5, "highest_NQR_line_MHz": 15.4}, "In": {"Vzz_1e21_V_per_m2": -3.37, "asymmetry": 0.72, "isotope": "115In", "quadrupole_coupling_size_MHz": 62.9, "highest_NQR_line_MHz": 10.0}, "Sb1": {"Vzz_1e21_V_per_m2": -26.2, "asymmetry": 0.81, "Vzz_axis": "at 89° to its shortest bond (to In)", "isotope": "121Sb", "quadrupole_coupling_size_MHz": 344, "highest_NQR_line_MHz": 94.0}, "Sb2": {"Vzz_1e21_V_per_m2": 32.0, "asymmetry": 0.25, "Vzz_axis": "towards a neighbouring In", "isotope": "121Sb", "quadrupole_coupling_size_MHz": 421, "highest_NQR_line_MHz": 125}, "Sb3": {"Vzz_1e21_V_per_m2": 29.1, "asymmetry": 0.06, "Vzz_axis": "towards a neighbouring In", "isotope": "121Sb", "quadrupole_coupling_size_MHz": 382, "highest_NQR_line_MHz": 115}}}, "ground_state": {"method": "r²SCAN+rVV10", "program": "dft", "energy_above_hull_meV_per_atom": 0, "magnetic_order": "none"}, "notes_on_the_results": {"notes": ["By Löwdin's projections, Sb1's p orbital along the axis of Vzz holds 1.45 electrons, and the two across it 1.18 each on average; Sb2's p orbital along the axis of Vzz holds 1.08 electrons, and the two across it 1.40 each on average; Sb3's p orbital along the axis of Vzz holds 1.08 electrons, and the two across it 1.39 each on average. These counts move charge from anions to cations, so they compare only between sites with like neighbours, and to about 0.03 electron. In our tests such counts followed large changes of a gradient, but not always those of about 10%.", "Where the asymmetry is near 1, Vzz's sign and axis say little.", "The remaining notes are on the crystal's structure and ground state.", "In r²SCAN+rVV10, a gap as narrow as this crystal's is often half the real one, or less."]}, "run_times": {"this_property": ["r²SCAN+rVV10 single point with electric field gradients (28 atoms, 40 k-points): 35 s on 16 vCPUs (Intel Xeon).", "r²SCAN+rVV10 single point (28 atoms, 40 k-points): 64 s on 16 vCPUs (Intel Xeon).", "Together these used 26 vCPU-minutes."]}}